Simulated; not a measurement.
{"material": "MnNi₃ on ZnO(0001)", "family": "contacts to zinc oxide and gallium oxide", "design": {"semiconductor": "ZnO", "face": "(0001)", "contact": "MnNi3"}, "method": "Our DFT code. The contact is strained by up to 7% to fit the semiconductor's face, in up to eight orientations. For each, the learned potential PET-MAD searches where the two crystals end and how their outer atoms lie. Cells are ranked by its interface energy plus its energy for straining 1 nm of the contact. The lowest four, of those within 0.4 J/m² of the lowest, are relaxed in r²SCAN with PAW at 480 eV. Each alternates semiconductor and contact, with no vacuum and two interfaces, which are searched separately. Unless the face is polar, its barrier is the mean of the two. The electrostatic potential in the semiconductor's middle places the bulk's HSE06 band edges against r²SCAN's Fermi level, and the result is the mean over the cells. A cell's k-mesh is shifted to leave out the zone's centre and its other high-symmetry points, so that r²SCAN's narrow gap holds the Fermi level back less. VASP supplied the edges' small steps from the k-mesh to the true extrema, and the valence edge's rise by spin–orbit coupling.", "check_against_measurements": {"summary": "This method failed its comparison with measurements on such contacts. Against published electron barriers of 28 contacts on ZnO and β-Ga₂O₃, it was 0.57 eV off (root mean square), and 0.28 eV too low on average. The difference between two contacts was 0.75 eV off, which is worse than the 0.25 eV of predicting none, as it makes barriers vary with the metal far more than measured ones do. Compounds and interface energies are unchecked. That comparison came before the search was made to favour stoichiometric faces, and a rerun of most of its cases was still worse than predicting none. The calculated gaps of ZnO and β-Ga₂O₃ are only 2.50 and 4.19 eV, against a measured 3.35 (as quoted in Allen's thesis, University of Canterbury, 2008) and 4.88 (as quoted by Mock et al., Physical Review B 96, 245205, 2017), so hole barriers are probably too low. So these values are this method's, and aren't known to be a real contact's.", "properties": {}}, "no_result": "1 of its 1 cells gave no result, as their electrons didn't reach self-consistency, their distances or energies were impossible, or their runs were lost.", "run_times": ["structure search with the learned potential PET-MAD (207 atoms): 1,285 s on 16 vCPUs (AMD EPYC)."]}